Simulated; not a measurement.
{"series": "Ta on C's site in different crystals, at a charge of +3, as a scatterer of heat", "what_changes": "the host, in order of its own conductivity", "about": "These values are gathered from the members' own records, and the series may have further members that aren't given here. A pair of members is compared in the methods that have both. The methods disagree on it if two put it in opposite orders, each by more than any stated margin, and it's otherwise too close to tell if one is within that margin. Signs are counted likewise. A percentage is null where the mean size is within the margin. Agreement between methods doesn't show that they're right.", "quantities": [{"quantity": "the thermal resistivity that 1e20 defects per cm³ add at 300 K, in m K/kW", "methods_and_checks": ["Each value is from VASP's force constants in that method, our T-matrix for one defect, and phono3py's Boltzmann equation, with our own sum over the three lowest branches. HSE06 and PBEsol take part of their force constants from r²SCAN, so the three aren't independent. Scattering by free carriers is left out, and for dopants that give them the measured added resistivity is typically four times r²SCAN's. For other impurities r²SCAN's is typically off by a factor of 1.6, either way. Both missed our pass mark of 1.5. Defects nearly always lower the conductivity, so the tally of signs says little here."], "members": [{"member": "4H-SiC", "note": "It's at 2a (0, 0, 0.1874). In r²SCAN the guest has moved 1.4 Å off the site of the C that it replaces, so it isn't a plain substitution, and is more like an interstitial beside a vacancy.", "r²SCAN": 9.51, "HSE06": 9.29, "PBEsol": 10.0}, {"member": "3C-SiC", "note": "In r²SCAN the guest has moved 1.4 Å off the site of the C that it replaces, so it isn't a plain substitution, and is more like an interstitial beside a vacancy.", "r²SCAN": 8.34, "HSE06": 8.23, "PBEsol": 8.93}], "agreement": {"all methods": {"on_each_member's_sign": {"agree": 2, "disagree": 0}, "on_each_pair's_order": {"agree": 1, "disagree": 0}}, "HSE06 against r²SCAN": {"on_each_member's_sign": {"agree": 2, "disagree": 0}, "on_each_pair's_order": {"agree": 1, "disagree": 0}, "mean_difference": -0.165, "mean_absolute_difference_as_percent_of_the_mean_size": 1.8, "mean_absolute_difference_in_changes_between_members_as_percent_of_their_mean_size": 9.4}, "PBEsol against r²SCAN": {"on_each_member's_sign": {"agree": 2, "disagree": 0}, "on_each_pair's_order": {"agree": 1, "disagree": 0}, "mean_difference": 0.54, "mean_absolute_difference_as_percent_of_the_mean_size": 6.1, "mean_absolute_difference_in_changes_between_members_as_percent_of_their_mean_size": 8.5}}}, {"quantity": "the fall in the conductivity, as a mean over directions, at 300 K with 1e20 defects per cm³, in per cent", "methods_and_checks": ["Each value is from VASP's force constants in that method, our T-matrix for one defect, and phono3py's Boltzmann equation, with our own sum over the three lowest branches. HSE06 and PBEsol take part of their force constants from r²SCAN, so the three aren't independent. Scattering by free carriers is left out, and for dopants that give them the measured added resistivity is typically four times r²SCAN's. For other impurities r²SCAN's is typically off by a factor of 1.6, either way. Both missed our pass mark of 1.5. Defects nearly always lower the conductivity, so the tally of signs says little here."], "members": [{"member": "4H-SiC", "note": "It's at 2a (0, 0, 0.1874). In r²SCAN the guest has moved 1.4 Å off the site of the C that it replaces, so it isn't a plain substitution, and is more like an interstitial beside a vacancy.", "r²SCAN": 79.7, "HSE06": 80.8, "PBEsol": 80.6}, {"member": "3C-SiC", "note": "In r²SCAN the guest has moved 1.4 Å off the site of the C that it replaces, so it isn't a plain substitution, and is more like an interstitial beside a vacancy.", "r²SCAN": 79.9, "HSE06": 81.0, "PBEsol": 80.5}], "agreement": {"margin": 1.0, "all methods": {"on_each_member's_sign": {"agree": 2, "disagree": 0}, "on_each_pair's_order": {"agree": 0, "disagree": 0, "too_close_to_tell": 1}}, "HSE06 against r²SCAN": {"on_each_member's_sign": {"agree": 2, "disagree": 0}, "on_each_pair's_order": {"agree": 0, "disagree": 0, "too_close_to_tell": 1}, "mean_difference": 1.1, "mean_absolute_difference_as_percent_of_the_mean_size": 1.4, "mean_absolute_difference_in_changes_between_members_as_percent_of_their_mean_size": null}, "PBEsol against r²SCAN": {"on_each_member's_sign": {"agree": 2, "disagree": 0}, "on_each_pair's_order": {"agree": 0, "disagree": 0, "too_close_to_tell": 1}, "mean_difference": 0.75, "mean_absolute_difference_as_percent_of_the_mean_size": 0.9, "mean_absolute_difference_in_changes_between_members_as_percent_of_their_mean_size": null}}}, {"quantity": "the guest's mean stiffness against being moved alone, as a change in per cent from that of the atom that it replaces", "methods_and_checks": ["Each value is from VASP's force constants in that method, our T-matrix for one defect, and phono3py's Boltzmann equation, with our own sum over the three lowest branches. HSE06 and PBEsol take part of their force constants from r²SCAN, so the three aren't independent. Scattering by free carriers is left out, and for dopants that give them the measured added resistivity is typically four times r²SCAN's. For other impurities r²SCAN's is typically off by a factor of 1.6, either way. Both missed our pass mark of 1.5."], "members": [{"member": "4H-SiC", "note": "It's at 2a (0, 0, 0.1874). In r²SCAN the guest has moved 1.4 Å off the site of the C that it replaces, so it isn't a plain substitution, and is more like an interstitial beside a vacancy.", "r²SCAN": 40.0, "HSE06": 40.0, "PBEsol": 40.0}, {"member": "3C-SiC", "note": "In r²SCAN the guest has moved 1.4 Å off the site of the C that it replaces, so it isn't a plain substitution, and is more like an interstitial beside a vacancy.", "r²SCAN": 41.0, "HSE06": 41.0, "PBEsol": 42.0}], "agreement": {"margin": 2.0, "all methods": {"on_each_member's_sign": {"agree": 2, "disagree": 0}, "on_each_pair's_order": {"agree": 0, "disagree": 0, "too_close_to_tell": 1}}, "HSE06 against r²SCAN": {"on_each_member's_sign": {"agree": 2, "disagree": 0}, "on_each_pair's_order": {"agree": 0, "disagree": 0, "too_close_to_tell": 1}, "mean_difference": 0.0, "mean_absolute_difference_as_percent_of_the_mean_size": 0.0, "mean_absolute_difference_in_changes_between_members_as_percent_of_their_mean_size": null}, "PBEsol against r²SCAN": {"on_each_member's_sign": {"agree": 2, "disagree": 0}, "on_each_pair's_order": {"agree": 0, "disagree": 0, "too_close_to_tell": 1}, "mean_difference": 0.5, "mean_absolute_difference_as_percent_of_the_mean_size": 1.2, "mean_absolute_difference_in_changes_between_members_as_percent_of_their_mean_size": null}}}]}